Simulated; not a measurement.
{"formula": "La2Cu4InAl3", "space_group": "P-4m2", "property": "plasma frequency and Fermi velocity", "method": {"name": "r²SCAN", "program": "The DFT code and BoltzTraP2 26.3.1", "known_error": "In our tests on 28 metals, its plasma frequencies missed the measured ones by 13% in the median and were mostly too high, most of all in the magnets Fe and FeSn, at 1.7 and 2.6 times the measured."}, "notes": ["BoltzTraP2 interpolated the bands from 4609 irreducible k-points. The sums over the Fermi surface are at 300 K, without spin–orbit coupling. The plasma frequency is Drude's, unscreened. All electrons are taken to have one mean free path λ, which isn't calculated. Correlations that make electrons heavier are left out."], "values": {"plasma_frequency_eV": 4.73, "rms_fermi_velocity_1e5_m_per_s": 5.04, "resistivity_times_mean_free_path_1e-16_ohm_m2": 12.1, "lowest_plasma_frequency_eV": 4.18, "highest_plasma_frequency_eV": 4.99, "resistivity_times_mean_free_path_along_best_axis_1e-16_ohm_m2": 10.9, "resistivity_times_mean_free_path_along_worst_axis_1e-16_ohm_m2": 15.6}, "structure": {"cell": {"a": 4.346, "c": 10.282}, "sites": [["La", "2g", 0, 0.5, 0.2379], ["Cu", "1a", 0, 0, 0], ["Cu", "1b", 0.5, 0.5, 0], ["Cu", "2g", 0, 0.5, 0.6422], ["In", "1c", 0.5, 0.5, 0.5], ["Al", "1d", 0, 0, 0.5], ["Al", "2g", 0, 0.5, 0.8826]], "relaxed_in": "r²SCAN", "starting_structure": "a calculated one from the Alexandria database"}, "ground_state": {"method": "r²SCAN", "program": "dft", "energy_above_hull_meV_per_atom": 68, "magnetic_order": "none"}, "notes_on_the_results": {"notes": ["The plasma frequency is 4.99 eV in the ab plane and 4.18 along c, with a root mean square of 4.73. On their own k-mesh, these sums have 0.66 states per eV and atom at the Fermi level.", "The resistivity times λ is 10.9 × 10⁻¹⁶ Ω m² in the ab plane and 15.6 along c, with a harmonic mean of 12.1."]}, "run_times": {"this_property": ["r²SCAN single point with band energies (10 atoms, 256 k-points, bands at 50 k-points): 22 s on 4 vCPUs (AMD EPYC).", "r²SCAN single point with band energies, 14 runs (10 atoms, 256 k-points): from 13 s (bands at 115 k-points) to 46 s (bands at 1,152 k-points) on 16 vCPUs (AMD EPYC), summing to 7.3 min.", "BoltzTraP2, band interpolation and Boltzmann transport, 5 runs (10 atoms, 8 bands): from 7 s (270 irreducible k-points) to 35 s (1,768 irreducible k-points) on 4 vCPUs (AMD EPYC), summing to 68 s.", "BoltzTraP2, band interpolation and Boltzmann transport (10 atoms, 8 bands, 4,609 irreducible k-points): 97 s on 32 vCPUs (AMD EPYC).", "Together these used 2.9 vCPU-hours."]}}